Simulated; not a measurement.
{"formula": "MoP", "space_group": "I4_1md", "property": "electric field gradients and quadrupole couplings", "method": {"name": "r²SCAN", "program": "dft", "known_error": "In our tests on 74 crystals, 83 quadrupole couplings of various elements lay typically 10% from the measured ones, and within 25% four times in five, though small ones can be far off."}, "notes": ["The gradients are for atoms at rest. Vzz is the tensor's principal value of largest size. A coupling is the size of eQVzz/h, for the isotope's tabulated quadrupole moment Q (Stone, IAEA, INDC(NDS)-0833, 2021)."], "caution": "Some of these results are doubtful; see the notes after them.", "structure": {"cell": {"a": 3.211, "c": 11.209}, "sites": [["Mo", "4a", 0, 0, 0], ["P", "4a", 0, 0, 0.4178]], "relaxed_in": "r²SCAN", "starting_structure": "a calculated one from the Alexandria database"}, "values": {"sites": {"Mo": {"Vzz_1e21_V_per_m2": -2.41, "asymmetry": 0.88, "Vzz_axis": "at right angles to c", "isotope": "95Mo", "quadrupole_coupling_size_MHz": 1.28, "highest_NQR_line_MHz": 0.346}, "P": {"Vzz_1e21_V_per_m2": -1.12, "asymmetry": 0.75}}}, "ground_state": {"method": "r²SCAN", "program": "dft", "energy_above_hull_meV_per_atom": 46, "magnetic_order": "none"}, "notes_on_the_results": {"notes": ["By Löwdin's projections, Mo's d orbitals hold 5.49 electrons, and dxy + dx²−y² − (dxz + dyz)/2 − dz² is −0.03, with z along the axis of Vzz. These counts move charge from anions to cations, so they compare only between sites with like neighbours, and to about 0.03 electron. A positive imbalance makes Vzz more positive, but uneven p orbitals, which aren't counted, often outweigh it.", "At P, a coarser mesh of k-points may change the gradient by up to a quarter, or by 0.04 × 10²¹ V/m² where it is small.", "Where the asymmetry is near 1, Vzz's sign and axis say little.", "The remaining notes are on the crystal's structure and ground state.", "The crystal lies 46 meV per atom above another structure of this formula, a measured one (COD 1539074) in space group P-6m2."]}, "run_times": {"this_property": ["r²SCAN single point with electric field gradients (4 atoms, 18,000 k-points): 10 s on 16 vCPUs (AMD EPYC).", "r²SCAN single point with electric field gradients (4 atoms, 7,776 k-points): 20 s on 4 vCPUs (AMD EPYC).", "r²SCAN single point (4 atoms, 3,888 k-points): 15 s on 4 vCPUs (AMD EPYC).", "Together these used 5.0 vCPU-minutes."]}}